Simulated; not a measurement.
{"molecule": "Hf(NCO)2", "what": "How bis(isocyanato)hafnium ionises, takes up an electron and breaks into ions, in the gas", "formula": "C2HfN2O2", "ligands": {"NCO": "isocyanato"}, "about": "Each species is calculated as one molecule in vacuum, in its lowest form found. Molecules are chosen to fill series, and some have never been made.", "series": ["The ions of M(NCO)2, in the gas", "The ions of HfX2, in the gas", "The ions of Hf(NCO)ₙ, in the gas", "Ions by the loss of NCO from M(NCO)2, in the gas", "Ions by the loss of X from HfX2, in the gas", "Ions by the loss of NCO from Hf(NCO)ₙ, in the gas"], "method": {"program": "PySCF 2.15.1, with density fitting. Our own code converges most of its orbitals, by direct minimisation, moves the atoms, and does some of its sums in a faster order.", "structures": "Relaxed in ωB97X-D3(BJ) and def2-TZVP (def2-SVP on C and H past 12 atoms), with core potentials beyond Kr, and with diffuse s and p functions for an anion. Differences of its forces gave the harmonic vibrations. Hirshfeld's charges and spins rest on spherical, spin-restricted Hartree–Fock atoms in their ground configurations, with fractional fillings.", "search": "A neutral's shapes, conformers and spins were searched with the learned potential OrbMol-v2, and then with DFT. Each ion was relaxed in its likely spins, first in def2-SVP, from the neutral's structure, from forms that the potential proposed and, with up to 8 atoms, from stretched and bent ones. It's the lowest form that any start reached, even if its bonds changed. Other isomers weren't searched for, and may lie lower.", "energies": "Differences of single points on those structures, with all electrons and scalar relativity (X2C), in x2c-TZVPPall with diffuse s, p and d functions (on H, x2c-TZVPall with a diffuse s). Each electronic state is the lowest found in ωB97X-D3(BJ), and the other methods start from it. Open shells are unrestricted, and so is a singlet where that was found to lower it. The main method is ωB97M-V, whose VV10 term is added after convergence, and B2GP-PLYP is a double hybrid. Each species has the spin that is lowest in ωB97M-V, unless all three other functionals put another lower. PBE0, and r²SCAN more so, tend to spread a hole or an extra electron too widely, which makes such ions too stable. An anion counts only if it holds its electron, in ωB97M-V and at its own structure, since the energy of one that doesn't depends on the basis.", "CCSD(T)": "On BHandHLYP's determinant of the same state, in x2c-QZVPPall with diffuse s to f functions (on H, x2c-TZVPPall with diffuse s and p). The empty orbitals are cut to the natural ones with fillings over about 10⁻⁴, and MP2 adds the rest. The valence is correlated, with the outer core of groups 1 to 12 and the filled d shell of groups 13 and 14. It isn't extrapolated to a complete basis.", "shared_terms": "Every method's value includes the same spin–orbit shift, from two-component X2C with Boettger's screening, in a split-valence basis, with 30% exact and 70% non-collinear Slater exchange, whose spin part is scaled where a transition metal's spin would otherwise change. In tests that scaling itself lowered a state by up to 0.14 eV (2% of an ionisation energy), and which states had it isn't recorded. The shift can also miss much of a degenerate level's lowering, which matters most in small radicals of heavy metals. Adiabatic values and thresholds are for 0 K, with the same unscaled zero-point energies. Vertical ones have none. An affinity is positive where the anion lies below the neutral.", "neutrals_whose_search_was_refined_in_PBE0-D3(BJ)_in_dft": ["NCO"]}, "checks_against_measurements": ["On 24 measured vertical ionisation energies of transition metals' compounds (d⁰ and d¹⁰ halides and oxides, metallocenes and two carbonyls), ωB97M-V is off by a mean of 0.22 eV (2.3%), which passes the limit of 5% that was set beforehand, as do its trends. It had no case like this one, so this counts as unchecked.", "On 23 measured adiabatic ionisation energies of transition metals' compounds (small oxides, carbonyls, Cp compounds and three monofluorides), ωB97M-V is off by a mean of 0.22 eV (2.9%), which passes the limit of 5% that was set beforehand, as do its trends. It had no case like this one, so this counts as unchecked.", "On 36 measured adiabatic electron affinities of transition metals' compounds (mostly oxides and carbonyls, with only two halides), ωB97M-V is off by a mean of 0.20 eV (9.8%), which passes the limit of 12% that was set beforehand, as do its trends. It had no case like this one, so this counts as unchecked.", "On 14 measured vertical detachment energies (two thirds of them of metal halides' closed-shell anions), ωB97M-V is off by a mean of 0.13 eV (2.7%), but that is too few to judge. It gave no value for 1 more. Its mean signed error is -2.0%, and its largest is 0.22 eV. Its differences between related molecules are 17% off, and 5 of the 5 that are clearly not zero have the right sign. The other methods' mean errors are PBE0-D3(BJ) 11.1% on 14, r²SCAN-D4 15.0% on 14, B2GP-PLYP-D3(BJ) 5.4% on 14, CCSD(T) 1.2% on 14.", "On 16 measured thresholds of dissociative ionisation (of halomethanes, three hydrides and three carbonyls), ωB97M-V is off by a mean of 0.25 eV (2.1%), which passes the limit of 3% that was set beforehand, as do its trends. It had no case like this one, so this counts as unchecked.", "Vertical affinities and the other thresholds have no check of their own."], "check_of_the_search": "120 of these molecules, of up to 25 atoms, were drawn at random and calculated again from other starts, with twice the search. Of 63 main-group ones, 59 kept their ionisation energies and adiabatic affinity within 0.05 eV (about 0.5% of an ionisation energy), and in 1 a value changed by over 0.2 eV or only one search found the ion. Of 57 with a transition metal, 54 kept their ionisation energies and adiabatic affinity within 0.05 eV (about 0.5% of an ionisation energy), and in none a value changed by over 0.2 eV or only one search found the ion.", "check_in_a_second_code": "Psi4 1.11 repeated ωB97M-V's single points for 56 small molecules drawn at random, from its own first guess and with no search for the electronic state. Of 99 adiabatic ionisation energies and affinities, 88 agree within 0.02 eV (about 0.2% of an ionisation energy, or 1% of an affinity), and 9 differ by over 0.1 eV. In 8 of those Psi4's total energies are the higher, as they would be if it stopped in a higher state. The median difference is 0.3 meV. ", "doubts": ["Some of these results are doubtful; see the notes after them."], "ionisation": {"vertical_ionisation_energy": {"eV": {"ωB97M-V": 7.77, "PBE0-D3(BJ)": 7.56, "r²SCAN-D4": 7.55, "B2GP-PLYP-D3(BJ)": 7.59, "CCSD(T)": 7.76}, "agreement": "They agree on its sign, and span 0.22 eV (3% of ωB97M-V's).", "of_which_eV": {"spin–orbit": 0.07}}, "adiabatic_ionisation_energy": {"eV": {"ωB97M-V": 7.2, "PBE0-D3(BJ)": 6.94, "r²SCAN-D4": 6.87, "B2GP-PLYP-D3(BJ)": 7.06, "CCSD(T)": 7.27}, "agreement": "They agree on its sign, and span 0.40 eV (6% of ωB97M-V's).", "of_which_eV": {"zero-point": 0.02, "spin–orbit": 0.02}}, "the_ion's_relaxation_from_the_neutral's_structure_in_ωB97M-V_eV": -0.54, "the_orbital_that_is_emptied_in_ωB97M-V": {"percent_on": {"Hf 6s": 63, "Hf 5d": 32}, "rms_radius_Å": 1.8, "without_that_electron_it_is_a": "doublet"}}, "attachment": {"vertical_electron_affinity": {"eV": {"ωB97M-V": 1.03, "PBE0-D3(BJ)": 1.13, "r²SCAN-D4": 1.11, "B2GP-PLYP-D3(BJ)": 1.09, "CCSD(T)": 1.07}, "agreement": "They agree on its sign, and span 0.10 eV (10% of ωB97M-V's).", "of_which_eV": {"spin–orbit": 0.07}}, "adiabatic_electron_affinity": {"eV": {"ωB97M-V": 1.25, "PBE0-D3(BJ)": 1.25, "r²SCAN-D4": 1.22, "B2GP-PLYP-D3(BJ)": 1.29, "CCSD(T)": 1.29}, "agreement": "They agree on its sign, and span 0.07 eV (6% of ωB97M-V's).", "of_which_eV": {"zero-point": 0.02, "spin–orbit": 0.04}}, "anion's_vertical_detachment_energy": {"eV": {"ωB97M-V": 1.53, "PBE0-D3(BJ)": 1.57, "r²SCAN-D4": 1.5, "B2GP-PLYP-D3(BJ)": 1.63, "CCSD(T)": 1.65}, "agreement": "They agree on its sign, and span 0.15 eV (10% of ωB97M-V's).", "of_which_eV": {"spin–orbit": 0.06}}, "the_ion's_relaxation_from_the_neutral's_structure_in_ωB97M-V_eV": -0.23, "the_extra_electron's_orbital_in_the_relaxed_anion_in_ωB97M-V": {"percent_on": {"Hf 5d": 94, "beyond the free atoms' filled and partly filled shells": 6}, "rms_radius_Å": 1.5, "note": "One of the two states is a broken-symmetry singlet, which can make this orbital too local.", "without_that_electron_it_is_a": "singlet"}}, "breaking": {"a_threshold_is": "The least energy that an electron has to bring, for two parts at rest in their lowest forms. An ion can appear later than that, since no barrier or rate of breaking is calculated, and attachment happens only at the molecule's resonances, which aren't calculated either. A negative threshold means that the step gives out energy. To break a bond into neutrals or an ion pair, an electron usually has to excite the molecule first, which can take several eV more than the energy given. Only the breaks that are listed were calculated, and another, such as one within a ligand or the loss of H2 or HX, may need less.", "breaks": [{"parts": [{"species": "Hf(NCO)", "name": "(isocyanato)hafnium", "spins": {"Hf(NCO)": "doublet", "Hf(NCO)⁺": "singlet", "Hf(NCO)⁻": "triplet"}, "in_ωB97M-V_eV": {"adiabatic ionisation energy": 6.7, "adiabatic electron affinity": 0.42}}, {"species": "NCO", "name": "the neutral radical of the isocyanato ligand", "spins": {"NCO": "doublet", "NCO⁺": "triplet", "NCO⁻": "singlet"}, "in_ωB97M-V_eV": {"adiabatic ionisation energy": 11.67, "adiabatic electron affinity": 3.48}}], "thresholds": [{"bond dissociation energy at 0 K": "Hf(NCO)2 → Hf(NCO) + NCO", "eV": {"ωB97M-V": 5.33, "PBE0-D3(BJ)": 5.37, "r²SCAN-D4": 5.4, "B2GP-PLYP-D3(BJ)": 5.56, "CCSD(T)": 5.4}, "agreement": "They agree on its sign, and span 0.23 eV (4% of ωB97M-V's).", "of_which_eV": {"zero-point": -0.08, "spin–orbit": -0.14}}, {"dissociative ionisation": "e⁻ + Hf(NCO)2 → Hf(NCO)⁺ + NCO + 2 e⁻", "eV": {"ωB97M-V": 12.03, "PBE0-D3(BJ)": 12.02, "r²SCAN-D4": 11.99, "B2GP-PLYP-D3(BJ)": 12.26, "CCSD(T)": 12.19}, "agreement": "They agree on its sign, and span 0.27 eV (2% of ωB97M-V's).", "of_which_eV": {"zero-point": -0.07, "spin–orbit": -0.01}, "dissociation_energy_of_Hf(NCO)2⁺_into_these_in_ωB97M-V_eV": 4.83}, {"dissociative ionisation": "e⁻ + Hf(NCO)2 → Hf(NCO) + NCO⁺ + 2 e⁻", "eV": {"ωB97M-V": 17.0, "PBE0-D3(BJ)": 17.09, "r²SCAN-D4": 17.14, "B2GP-PLYP-D3(BJ)": 17.27, "CCSD(T)": 17.08}, "agreement": "They agree on its sign, and span 0.27 eV (2% of ωB97M-V's).", "of_which_eV": {"zero-point": -0.11, "spin–orbit": -0.14}, "dissociation_energy_of_Hf(NCO)2⁺_into_these_in_ωB97M-V_eV": 9.8}, {"dissociative attachment": "e⁻ + Hf(NCO)2 → Hf(NCO)⁻ + NCO", "eV": {"ωB97M-V": 4.92, "PBE0-D3(BJ)": 4.76, "r²SCAN-D4": 4.71, "B2GP-PLYP-D3(BJ)": 5.1, "CCSD(T)": 4.89}, "agreement": "They agree on its sign, and span 0.39 eV (8% of ωB97M-V's).", "of_which_eV": {"zero-point": -0.09, "spin–orbit": -0.11}, "dissociation_energy_of_Hf(NCO)2⁻_into_these_in_ωB97M-V_eV": 6.17}, {"dissociative attachment": "e⁻ + Hf(NCO)2 → Hf(NCO) + NCO⁻", "eV": {"ωB97M-V": 1.85, "PBE0-D3(BJ)": 1.96, "r²SCAN-D4": 2.05, "B2GP-PLYP-D3(BJ)": 1.97, "CCSD(T)": 1.82}, "agreement": "They agree on its sign, and span 0.23 eV (12% of ωB97M-V's).", "of_which_eV": {"zero-point": -0.06, "spin–orbit": -0.14}, "dissociation_energy_of_Hf(NCO)2⁻_into_these_in_ωB97M-V_eV": 3.1}, {"ion pair": "e⁻ + Hf(NCO)2 → Hf(NCO)⁺ + NCO⁻ + e⁻", "eV": {"ωB97M-V": 8.55, "PBE0-D3(BJ)": 8.61, "r²SCAN-D4": 8.64, "B2GP-PLYP-D3(BJ)": 8.67, "CCSD(T)": 8.61}, "agreement": "They agree on its sign, and span 0.12 eV (1% of ωB97M-V's).", "of_which_eV": {"zero-point": -0.05, "spin–orbit": -0.01}}]}], "notes": ["In ωB97M-V the lowest dissociative ionisation here is e⁻ + Hf(NCO)2 → Hf(NCO)⁺ + NCO + 2 e⁻, at 12.03 eV. It's the lowest in the other methods too.", "In ωB97M-V the lowest dissociative attachment here is e⁻ + Hf(NCO)2 → Hf(NCO) + NCO⁻, at 1.85 eV. It's the lowest in the other methods too."]}, "structures": [{"species": "Hf(NCO)2", "spin": "singlet", "⟨S²⟩_in_ωB97M-V": 0.01, "spins_relaxed": ["singlet", "triplet"], "electronic_energies_of_other_low_spins_over_this_one_eV": {"triplet": {"ωB97M-V": 0.66, "PBE0-D3(BJ)": 0.37, "r²SCAN-D4": 0.27, "B2GP-PLYP-D3(BJ)": 0.54}}, "starts_relaxed": {"by the learned potential": 66, "by DFT": 10}, "in_ωB97X-D3(BJ)": {"parts": [{"part": "Hf", "count": 1, "Hirshfeld_charge_e": 0.59}, {"part": "NCO", "count": 2, "distances_Å": {"Hf–N": 2.028}, "Hirshfeld_charge_e": -0.3}], "angles_degrees": {"N–Hf–N": [149]}, "zero_point_energy_eV": 0.706, "harmonic_wavenumbers_cm⁻¹": "19 72 76 96 110 376 391 669 670 670 671 1455 1467 2308 2340", "atoms_Å": "Hf 0.000 0.000 0.000; O -3.719 -2.251 -0.503; C -2.757 -1.598 -0.452; N -1.763 -0.913 -0.410; O 3.438 -0.163 2.701; C 2.568 -0.037 1.939; N 1.672 0.106 1.142"}}, {"species": "Hf(NCO)2⁺", "spin": "doublet", "⟨S²⟩_in_ωB97M-V": 0.75, "starts_relaxed": {"by the learned potential": 22, "by DFT": 5}, "in_ωB97X-D3(BJ)": {"parts": [{"part": "Hf", "count": 1, "Hirshfeld_charge_e": 1.17, "Hirshfeld_spin": 0.96}, {"part": "NCO", "count": 2, "distances_Å": {"Hf–N": 1.938}, "Hirshfeld_charge_e": -0.09, "Hirshfeld_spin": 0.02}], "angles_degrees": {"N–Hf–N": [113]}, "zero_point_energy_eV": 0.727, "harmonic_wavenumbers_cm⁻¹": "31 88 88 114 184 454 455 656 657 660 664 1465 1491 2335 2382", "atoms_Å": "Hf 0.000 0.000 0.000; O -3.141 -2.836 0.641; C -2.362 -2.036 0.385; N -1.538 -1.175 0.099; O 2.528 -1.163 3.250; C 1.932 -0.777 2.352; N 1.307 -0.351 1.388"}}, {"species": "Hf(NCO)2⁻", "spin": "doublet", "⟨S²⟩_in_ωB97M-V": 0.75, "spins_relaxed": ["doublet", "quartet"], "starts_relaxed": {"by the learned potential": 44, "by DFT": 8}, "in_ωB97X-D3(BJ)": {"parts": [{"part": "Hf", "count": 1, "Hirshfeld_charge_e": 0.01, "Hirshfeld_spin": 0.98}, {"part": "NCO", "count": 2, "distances_Å": {"Hf–N": 2.132}, "Hirshfeld_charge_e": -0.5, "Hirshfeld_spin": 0.01}], "angles_degrees": {"N–Hf–N": [180]}, "zero_point_energy_eV": 0.682, "harmonic_wavenumbers_cm⁻¹": "8 18 43 53 73 80 305 314 664 665 665 666 1420 1426 2293 2314", "atoms_Å": "Hf 0.000 0.000 0.000; O -3.965 -1.182 -1.793; C -2.922 -0.863 -1.327; N -1.874 -0.542 -0.860; O 3.972 1.203 1.764; C 2.926 0.877 1.310; N 1.875 0.549 0.855"}}], "notes_on_the_results": {"doubts": ["In ωB97M-V, Hf(NCO)⁺ is a mixture of spins (⟨S²⟩ is 0.25, against 0.00 for a pure singlet), and no energy is corrected for that.", "In ωB97M-V, Hf(NCO)2 at the anion's structure is a mixture of spins (⟨S²⟩ is 0.19, against 0.00 for a pure singlet), and no energy is corrected for that."]}, "run_times": ["search over shapes, conformers and spins, with the learned potential OrbMol-v2, 2 runs (4 to 7 atoms): 18 to 60 s each on 4 vCPUs (AMD EPYC).", "ωB97X-D3(BJ) relaxations of a neutral species, with its vibrations, and its single points in four functionals and with spin–orbit coupling, and its ions at that structure, its Hartree–Fock orbitals and its dipole in small fields, in PySCF (7 atoms): 1,261 s on 8 vCPUs (AMD EPYC).", "CCSD(T) in a quadruple-zeta basis, in PySCF, 6 runs (7 atoms): 342 to 3,759 s each on 16 vCPUs (AMD EPYC, Intel Xeon).", "search over the ions' shapes, conformers and spins, with the learned potential OrbMol-v2, 3 runs (3 to 7 atoms): 12 to 62 s each on 4 vCPUs (AMD EPYC).", "ωB97X-D3(BJ) relaxations of a cation, with its vibrations, and its single points in four functionals and with spin–orbit coupling, in PySCF (7 atoms): 817 s on 8 vCPUs (AMD EPYC).", "ωB97X-D3(BJ) relaxations of an anion, with its vibrations, and its single points in four functionals and with spin–orbit coupling, in PySCF (7 atoms): 1,340 s on 8 vCPUs (AMD EPYC).", "ωB97X-D3(BJ) relaxations of a neutral species, with its vibrations, and its single points in four functionals and with spin–orbit coupling, and its ions at that structure, its Hartree–Fock orbitals and its dipole in small fields, in PySCF, 2 runs (3 to 4 atoms): 92 to 1,331 s each on 4 vCPUs (AMD EPYC).", "CCSD(T) in a quadruple-zeta basis, in PySCF, 6 runs (4 atoms): 175 to 407 s each on 8 vCPUs (AMD EPYC).", "ωB97X-D3(BJ) relaxations of a cation, with its vibrations, and its single points in four functionals and with spin–orbit coupling, in PySCF, 2 runs (3 to 4 atoms): 102 to 435 s each on 4 vCPUs (AMD EPYC).", "ωB97X-D3(BJ) relaxations of an anion, with its vibrations, and its single points in four functionals and with spin–orbit coupling, in PySCF, 2 runs (3 to 4 atoms): 67 to 973 s each on 4 vCPUs (AMD EPYC).", "CCSD(T) in a quadruple-zeta basis, in PySCF, 3 runs (3 atoms): 34 to 46 s each on 4 vCPUs (AMD EPYC).", "a repeat of two charges' ωB97M-V single points, for the orbital between them, in PySCF, 3 runs (7 atoms): 99 to 109 s each on 8 vCPUs (Intel Xeon)."]}